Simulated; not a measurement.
{"formula": "AgIn4AlTe8", "space_group": "P-42m", "property": "band gap under pressure", "method": {"name": "r²SCAN+rVV10, from cells of slightly less and more volume with the shape and atoms relaxed, at 0 K", "program": "dft", "known_error": "In our tests of r²SCAN on nine mostly stiff crystals without moments, the gap's dE/d ln V was on average 1.0 eV from the measured one and its dE/dP 7 meV per GPa, though a soft crystal's error per GPa can be many times that."}, "notes": ["The slopes leave out spin–orbit coupling, which can change them.", "The remaining notes are on the crystal's structure and ground state.", "r²SCAN+rVV10 puts Cu's and Ag's filled d levels too high, so such a compound's gap is typically 0.6 to 1.1 eV too narrow, and can close.", "With spin–orbit coupling a gap in r²SCAN+rVV10 is usually too narrow, so it needn't be nearer the real one than the gap without."], "structure": {"cell": {"a": 6.226, "c": 12.391}, "sites": [["Ag", "1a", 0, 0, 0], ["In", "4m", 0, 0.5, 0.2494], ["Al", "1b", 0.5, 0.5, 0.5], ["Te", "4n", 0.2373, 0.2373, 0.3963], ["Te", "4n", 0.2709, 0.2709, 0.8852]], "relaxed_in": "r²SCAN+rVV10", "starting_structure": "a calculated one, made by putting other elements into a structure from the Materials Project or the Crystallography Open Database and relaxing it with the learned potential PET-OMat"}, "values": {"gap_slope_with_pressure_meV_per_GPa": 75.7, "gap_slope_with_log_volume_eV": -2.25, "least_direct_gap_slope_with_log_volume_eV": -1.33, "hydrostatic_bulk_modulus_GPa": 29.7}, "ground_state": {"method": "r²SCAN+rVV10", "program": "dft", "energy_above_hull_meV_per_atom": 8, "band_gap_eV": 0.8, "band_gap_with_spin_orbit_eV": 0.66, "magnetic_order": "none"}, "notes_on_the_results": {"notes": ["With 2% less and more volume (steps of 0.02 in ln V), and the shape and atoms relaxed, the pressure changes by +0.63 and −0.56 GPa, which is a bulk modulus of 29.7 GPa. Each 1% of volume changes a by 0.30% and c by 0.40%.", "The r²SCAN+rVV10 gap changes by +45 meV when squeezed and by −45 meV when stretched, so dE/d ln V is −2.25 eV and dE/dP is 75.7 meV per GPa.", "The least direct gap changes by +26 meV when squeezed and by −27 meV when stretched, so its dE/d ln V is −1.33 eV and its dE/dP is 44.7 meV per GPa."]}, "run_times": {"this_property": ["r²SCAN+rVV10 relaxation in a fixed cell, 5 runs (14 atoms, 72 k-points): from 14 s (1 step) to 61 s (5 steps) on 16 vCPUs, summing to 2.7 min.", "r²SCAN+rVV10 single point with band energies, 3 runs (14 atoms, 72 k-points, bands at 46 k-points): 12 to 20 s each on 16 vCPUs, summing to 49 s.", "Together these used 57 vCPU-minutes."]}}